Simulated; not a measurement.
{"material": "Sr on InAs(001)", "family": "semiconductors under one contact", "design": {"semiconductor": "InAs", "face": "(001)", "contact": "Sr"}, "name": "Sr on InAs(001)", "semiconductor": "InAs", "semiconductor_face": "(001)", "contact": "Sr", "contact_structure": "fcc", "contact_space_group": "Fm-3m", "spin": "none, so any magnetic order is left out", "terminating_element": null, "segregated_element": null, "method": "Periodic cells of alternating semiconductor and contact, each with two interfaces and its own orientation of the contact, which takes the strain. The learned potential PET-MAD chose each cell's endings and arrangement. Our DFT code then relaxed all but the semiconductor's middle in r²SCAN (PAW, 480 eV). A barrier joins r²SCAN's Fermi level to the bulk's HSE06 band edges through the electrostatic potential in that middle, with spin–orbit coupling in the valence edge. It and the interface energy are means of the cell's two interfaces. The interface energy is against the bulk semiconductor and the strained contact, whose strain energy is the learned potential's, at the chemical potentials given, which are in the middle of any range that is left free, and against the pure element for any added atoms. That with no reservoir has each cell at the potentials that favour it least, of those that the two crystals allow. A relaxation has settled once its forces are under 0.12 eV/Å and the next step promises under 0.03 eV, or once they are under 0.35 eV/Å and two steps have gained under 0.03 eV.", "check_against_measurements": {"summary": "The calculated electron barriers were compared with 84 published values, for cleanly laid metals and a few silicides on 16 semiconductors, and their difference between two semiconductors under one contact was 0.42 eV off (root mean square), or 0.38 eV without two partly finished cases. Diamond, SiC, GaN and ZnO were then set aside, as their barriers had been 0.6 to 1.2 eV off in separate checks of changing the contact, and on the other eleven it was 0.30 eV off, against 0.58 eV for predicting none, with barriers that were 0.16 eV too low on average, and nearly 0.4 eV on ZnS, ZnTe and CdTe. The difference between two contacts on one III–V crystal was worse than predicting none, and so was that between two nitrides or other such compounds on Si or Ge. On Ge, counting a later comparison, six of the seven contacts that were calculated under 0.35 eV measure 0.49 to 0.60. The ordered alloys, InAs, GaSb, AlSb, AlP, BP, BAs, BeTe, CdSe, the polar faces of CdS, compound contacts on any of these but Si and Ge, hole barriers, interface energies and the effect of changing the face are unchecked.", "properties": {"electron barrier": {"bar": "missed, with an error in a change of 0.42 eV, against a bar of 0.40 and 1.50 for predicting no change, once two partly finished cases are counted", "least_change_taken_as_resolved": "0.45 eV"}}, "failed": {"a barrier's change between two contacts on one III–V crystal": "an error in a change of 0.22 eV, against a bar of 0.40 and 0.17 for predicting no change", "a barrier's change between two nitrides or other such compounds on Si or Ge": "an error in a change of 0.36 eV, against a bar of 0.40 and 0.26 for predicting no change"}}, "notes": ["arsenic's chemical potential is against its layers as r²SCAN relaxed them, which lie much further apart than in grey arsenic", "every interface is clean and at 0 K; the search lets the outer 3 to 4 Å of each crystal mix, which for a reactive metal can take up most or all of the contact, as that may be only 11 Å thick", "the search is short and can miss the lowest arrangement, and the barriers have no image lowering or band bending", "the k-mesh is shifted to leave out the zone's centre, so states at a band's very edge aren't sampled; a negative barrier means that the Fermi level lies in the band, and its size is rough", "VASP supplied the band edges' small steps from the k-mesh to the true extrema, and the spin–orbit shift"], "caution": "Some of these results are doubtful; see the notes after them.", "electron_barrier_eV": -0.89, "hole_barrier_eV": 1.14, "hse06_band_gap_eV": 0.25, "interface_energy_J_per_m2": -3.7, "interface_energy_with_no_reservoir_J_per_m2": -3.28, "values_are": "means over the cells", "cells_without_a_result": 0, "barrier_standard_error_eV": 0.14, "barrier_standard_error_is": "from the 0.14 eV by which such a contact's cells usually scatter", "chemical_potentials_against_the_elements_eV": {"In": -0.39, "As": -0.39, "Sr": 0.0}, "cells": [{"contact_face": "(100)", "contact_strains_percent": [0.1, 0.1], "area_angstrom2": 37.3, "formula": "As21In16Sr11", "electron_barrier_eV": -0.89, "hole_barrier_eV": 1.14, "interface_energy_J_per_m2": -3.7, "rough_electron_barriers_at_the_semiconductors_upper_and_lower_faces_from_the_field_in_its_middle_eV": [-1.02, -0.76], "k_mesh": [4, 4, 1], "largest_force_eV_per_angstrom": 0.054, "relaxation_settled": true, "thickest_mixed_layer_angstrom": 6.6, "contact_atoms": 11, "contact_atoms_over_3.6_angstrom_from_the_semiconductors": 0, "structure_from_the_learned_potential": {"lattice_angstrom": [[4.319, 4.319, 0.0], [-4.319, 4.319, 0.0], [-3.482, 6.47, 37.812]], "species": ["As", "As", "Sr", "Sr", "As", "In", "In", "Sr", "As", "As", "In", "In", "As", "As", "In", "In", "As", "As", "In", "In", "As", "As", "In", "In", "As", "As", "In", "In", "As", "As", "In", "In", "As", "As", "In", "In", "As", "Sr", "As", "Sr", "As", "Sr", "Sr", "As", "Sr", "Sr", "Sr", "Sr"], "cartesian_positions_angstrom": [[-0.837, -0.009, -17.456], [-0.837, 4.313, -17.476], [3.443, 4.304, -14.087], [-0.876, 4.307, -14.079], [1.296, 6.465, -13.638], [1.373, 2.153, -12.365], [-1.25, 2.144, -11.392], [-0.048, 6.471, -10.823], [2.107, 4.241, -10.156], [-2.205, 4.375, -10.161], [-0.062, 0.067, -8.406], [-0.066, 4.242, -8.404], [-0.003, 2.153, -6.883], [0.005, 6.473, -6.958], [-2.16, 2.16, -5.344], [2.16, 2.16, -5.344], [-2.16, 4.319, -3.818], [2.16, 4.319, -3.818], [4.319, 4.319, -2.29], [0.0, 4.319, -2.29], [0.0, 2.16, -0.764], [0.0, 6.478, -0.764], [-2.16, 2.16, 0.764], [2.16, 2.16, 0.764], [-2.16, 4.319, 2.29], [2.16, 4.319, 2.29], [4.319, 4.319, 3.818], [0.0, 4.319, 3.818], [0.0, 2.16, 5.344], [0.0, 6.478, 5.344], [2.159, 6.483, 6.827], [-2.16, 6.481, 6.827], [-2.161, 4.322, 8.42], [2.158, 4.322, 8.417], [0.0, 4.33, 9.878], [-4.321, 4.329, 9.878], [0.0, 6.483, 11.695], [2.161, 4.322, 12.444], [0.002, 2.168, 11.692], [-2.161, 4.322, 12.436], [2.152, 4.311, 15.73], [-0.003, 2.154, 14.971], [-0.003, 6.473, 14.98], [-2.163, 4.312, 15.717], [-0.022, 4.304, 18.039], [-4.311, 4.314, 18.037], [-2.159, 4.302, 21.102], [-2.158, 8.622, 21.029]]}, "structure_relaxed_in_r2scan": {"lattice_angstrom": [[4.319, 4.319, 0.0], [-4.319, 4.319, 0.0], [-3.243, 6.482, 37.866]], "species": ["As", "As", "Sr", "Sr", "As", "In", "In", "Sr", "As", "As", "In", "In", "As", "As", "In", "In", "As", "As", "In", "In", "As", "As", "In", "In", "As", "As", "In", "In", "As", "As", "In", "In", "As", "As", "In", "In", "As", "Sr", "As", "Sr", "As", "Sr", "Sr", "As", "Sr", "Sr", "Sr", "Sr"], "cartesian_positions_angstrom": [[-1.111, 0.003, -17.55], [-1.111, 4.302, -17.55], [3.163, 4.396, -13.943], [-1.156, 4.232, -13.942], [0.928, 6.474, -13.823], [1.234, 2.156, -12.35], [-0.856, 2.157, -10.601], [0.095, 6.476, -10.928], [2.089, 4.154, -10.27], [-2.231, 4.479, -10.271], [-0.011, 0.132, -8.472], [-0.012, 4.183, -8.472], [0.009, 2.158, -6.787], [0.014, 6.477, -6.993], [-2.16, 2.16, -5.344], [2.16, 2.16, -5.344], [-2.16, 4.319, -3.818], [2.16, 4.319, -3.818], [4.319, 4.319, -2.29], [0.0, 4.319, -2.29], [0.0, 2.16, -0.764], [0.0, 6.478, -0.764], [-2.16, 2.16, 0.764], [2.16, 2.16, 0.764], [-2.16, 4.319, 2.29], [2.16, 4.319, 2.29], [4.319, 4.319, 3.818], [0.0, 4.319, 3.818], [0.0, 2.16, 5.344], [0.0, 6.478, 5.344], [2.159, 6.478, 6.858], [-2.16, 6.477, 6.858], [-2.166, 4.318, 8.41], [2.154, 4.318, 8.408], [-0.006, 4.317, 9.916], [-4.327, 4.317, 9.917], [-0.009, 6.472, 11.747], [2.152, 4.316, 12.469], [-0.009, 2.162, 11.747], [-2.171, 4.317, 12.465], [2.144, 4.317, 15.699], [-0.015, 2.16, 15.006], [-0.015, 6.474, 15.007], [-2.178, 4.317, 15.692], [-0.029, 4.316, 18.054], [-4.34, 4.316, 18.051], [-2.214, 4.316, 21.057], [-2.174, 8.634, 21.101]]}}], "notes_on_the_results": {"notes": ["in cell 1 the two interfaces together are rich in the semiconductor's anions, as the search could choose among a face's endings and add atoms; a real contact with fewer to draw on could have another barrier", "in cell 1 none of the contact's atoms is clear of the semiconductor's, so the Fermi level is the reacted layer's, which needn't be a metal", "at electron barriers under 0.11 eV the Fermi level is inside r²SCAN's own conduction band, whose electrons may hold the barrier up", "in its cell the two crystals have mixed, so the interface isn't abrupt: the barrier there is that of the mixed layer found, and not of the contact's own crystal and face, and the interface energy includes the heat of that reaction, as far as this thin cell and short search let it go", "the search could add or remove atoms at the chemical potentials given, as if from a reservoir, and the interface energy includes what that gained; had the two crystals been their only source, with pure elements left over, the same cells would give −3.28 J/m², or less if those elements reacted in turn"]}, "run_times": ["structure search with the learned potential PET-MAD, 2 runs (48 to 113 atoms): 226 to 378 s each on 16 vCPUs (Intel Xeon).", "r²SCAN relaxation in our DFT code (48 atoms): 84 s on 16 vCPUs (AMD EPYC).", "r²SCAN single point in our DFT code (48 atoms): 65 s on 16 vCPUs (AMD EPYC)."]}